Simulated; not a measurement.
{"formula": "C16H30N4O2S2", "space_group": "P-1", "property": "refractive index and optical absorption", "method": {"name": "r²SCAN+rVV10 by independent particles, moved to HSE06's gap, without excitons, local fields, phonons or spin–orbit coupling", "program": "dft", "known_error": "In our tests on three crystals of molecules or rare-gas atoms the refractive index was 6 to 9% too high, partly because their relaxed cells are denser than the measured ones."}, "notes": ["Local fields, which are strong in a molecule or a molecular ion, would lower the index most along its bonds, and can halve the birefringence, though they hardly changed a carbonate's.", "The onsets rest on HSE06's gap, which is too narrow in such crystals, and leave out excitons, which lower a real edge and so take back much of that error, or reverse it. In our two tests, that gap lay 0.3 and 0.4 eV above the measured edge of absorption.", "Coordinates of k are in the reciprocal axes of the conventional cell.", "The remaining notes are on the crystal's structure and ground state.", "In a crystal of molecules, the gap in r²SCAN+rVV10 was typically 35 to 45% narrower than by G₀W₀ in our tests."], "values": {"refractive_index_at_long_wavelengths": 1.71, "electronic_permittivity": 2.92, "refractive_index_at_589_nm": 1.75, "refractive_index_at_589_nm_by_polarisation": {"at 30° from b": 1.62, "nearly perpendicular to the ab plane": 1.73, "at 37° from a": 1.88}, "birefringence_at_long_wavelengths": 0.207, "birefringence_at_589_nm": 0.251, "abbe_number": 25, "onset_of_direct_absorption_at_1_per_μm_eV": 3.92, "onset_above_band_gap_eV": 0.09, "onset_of_direct_absorption_at_10_per_μm_eV": 4.06, "direct_absorption_at_589_nm_per_μm": 0, "efficiency_of_an_ideal_solar_cell_0.5_μm_thick_by_direct_absorption_percent": 0.1}, "structure": {"cell": {"a": 4.8, "b": 6.289, "c": 15.396, "alpha": 86.06, "beta": 86.8, "gamma": 81.42}, "sites": [["C", "2i", 0.0224, 0.3898, 0.4809], ["C", "2i", 0.0704, 0.1582, 0.6213], ["C", "2i", 0.1671, 0.066, 0.777], ["C", "2i", 0.2145, 0.6548, 0.935], ["C", "2i", 0.2117, 0.2206, 0.5349], ["C", "2i", 0.3366, 0.8605, 0.909], ["C", "2i", 0.3987, 0.6161, 0.7123], ["C", "2i", 0.4521, 0.2406, 0.2361], ["H", "2i", 0.0021, 0.6654, 0.9116], ["H", "2i", 0.1157, 0.4021, 0.4146], ["H", "2i", 0.1817, 0.6649, 0.524], ["H", "2i", 0.2018, 0.632, 1.0058], ["H", "2i", 0.2103, 0.9977, 0.9386], ["H", "2i", 0.2575, 0.073, 0.4994], ["H", "2i", 0.2558, 0.5312, 0.7548], ["H", "2i", 0.2767, 0.7097, 0.6615], ["H", "2i", 0.3421, 0.5129, 0.9087], ["H", "2i", 0.3185, 0.3395, 0.1894], ["H", "2i", 0.3136, 0.1506, 0.2781], ["H", "2i", 0.4136, 0.2732, 0.5452], ["H", "2i", 0.4543, 0.1223, 0.6751], ["H", "2i", 0.4458, 0.505, 0.3177], ["H", "2i", 0.4471, 0.1512, 0.0702], ["O", "2i", 0.181, 0.8618, 0.3736], ["N", "2i", 0.2446, 0.1166, 0.6891], ["N", "2i", 0.3475, 0.9087, 0.8148], ["S", "2i", 0.1147, 0.7965, 0.1734]], "relaxed_in": "r²SCAN+rVV10", "starting_structure": "a measured one from the Crystallography Open Database"}, "ground_state": {"method": "r²SCAN+rVV10", "program": "dft", "energy_above_hull_meV_per_atom": 122, "magnetic_order": "none"}, "notes_on_the_results": {"notes": ["Every transition is moved up by 0.88 eV, which makes the least direct gap 3.92 eV, as in HSE06. The band gap in HSE06 is 3.84 eV, and without phonons nothing is absorbed between the two.", "The transition across r²SCAN+rVV10's least direct gap, at the zone-boundary point k = (0.5, 0, 0.5), is weak: its Kane energy 2|p|²/m is 0.06 eV, as a mean over polarisations. That is summed over the 2 transitions within about 0.03 eV of the lowest. The first transition at that point whose mean Kane energy is 1 eV or more lies 1.81 eV higher.", "Some polarisation reaches 1 per μm at 3.92 eV, and at 4.14 eV all of them do, a spread of 0.23 eV. The first polarisation lies at 34° from a and the last at 32° from b, 82° apart.", "Up to 11 eV, the mean ε₂, smoothed by 0.1 eV, has peaks of 1.8 at 4.3 eV, 2.8 at 5.8 eV and 1.5 at 7.4 eV."]}, "run_times": {"this_property": ["HSE06 single point with band energies (54 atoms, 24 k-points, bands at 4 k-points): 26 s on 32 vCPUs (AMD EPYC).", "r²SCAN+rVV10 single point with independent-particle optics (54 atoms, 40 k-points, 20-point k-mesh for the optics, 188 bands, k·p interpolation between the k-points): 31 s on 16 vCPUs (AMD EPYC).", "r²SCAN+rVV10 single point with independent-particle optics (54 atoms, 40 k-points, 1 k-point for the optics, 73 empty bands): 24 s on 16 vCPUs (AMD EPYC).", "Together these used 29 vCPU-minutes."]}}